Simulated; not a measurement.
{"film": "amorphous In₂O₃", "defect": "an oxygen vacancy", "method": "Plane-wave PAW DFT in VASP 6.6.1, with the potentials In_d, Ga_d_GW, Zn, O and H, at 450 eV, in a periodic amorphous cell of about 72 metal atoms, made self-consistent at the one k-point (¼, ¼, ¼). Each run begins with a rough one in PBEsol, which in a charged cell gives a BRMIX warning, as it starts from neutral atoms. Every run is a single point at a structure that r²SCAN relaxed in our DFT code, in a cell that a learned potential had quenched. A defect's structure is a minimum from a search about one site. It needn't be the lowest there, nor its charge the stable one. The cell has one defect for about 100 O, and a uniform background cancels any charge. Its O are matched to the perfect film's by the least movement, which also names any vacant site, and a distance from the defect is from the nearest of that site and its H. The O K edge is the absorption of X-rays by one O's 1s electron, in the dipole approximation, as the mean of three polarisations. The cell is made self-consistent, without spin, with a whole 1s electron or half of one taken from that O and from the cell, in the meta-GGA r²SCAN or LAK. With that density held, the empty levels are found at four special k-points. A line's energy is its level, plus the cost in total energy of the whole hole in the same functional, plus one constant for each method, which puts crystalline ZnO's highest peak at 537.6 eV, the median of seven published spectra, which span 1.1 eV. Lines are Gaussians, 1 eV wide at half height, and there are no vibrations or excitations of a second electron. Everything is for 528 to 548 eV. The edge is where the cross-section first reaches 0.25 Mb, the mean energy is weighted by it, and a peak is a maximum that stands out by 3% of the highest. An initial-state shift is the depth of r²SCAN's 1s level with no hole, less the mean in the perfect cell. For that, the levels of the half of the atoms that lie furthest from the defect are aligned with the perfect cell's. The O is the hydroxyl's, or at a vacancy the one within 4 Å whose level the vacancy changes most, up or down. It's compared with the O at the same site of the perfect film. A film's spectrum would be the mean over all its O. The initial-state shifts aren't corrected for the charged defect's periodic images or background. In, Ga and Zn count as bonded to O within 2.65, 2.35 and 2.5 Å, and to H within 2.45, 2.2 and 2.25, and H to O within 1.3.", "film's_making": "The film is modelled by 7 cubic, periodic and stoichiometric cells of 180 atoms, with no surface and no hydrogen of their own. A learned potential cooled each from a melt, at 30 K/ps from 1,900 to 700 K, at no pressure. Most compositions were cooled more slowly, but those like this one then tend to crystallise. 5 more of this film's cells were dropped for beginning to crystallise. r²SCAN relaxed the cells to zero pressure, though a cube keeps a shear stress of about 1 GPa, and aged them: it put a vacancy (neutral, and +2) or a proton at each O, or a hydride beside each metal atom, relaxed, undid that and relaxed again, and kept any form that was over 0.04 eV lower with no O–O or metal–metal bond. A wider search can still find lower ones. A sputtered or ALD film isn't made so, and its structure may differ.", "known_errors": "At three sites in r²SCAN with a whole hole, a 3×3×3 mesh in place of the four k-points changed the cross-section by 1% on average, and moved the edge and peaks by at most 0.1 eV, though a faint peak can come or go. No larger cell was tried, and no second code has repeated a spectrum.", "lab_check": "Six measured peaks of crystalline β-Ga₂O₃, In₂O₃ and Mg(OH)₂ were compared with our nearest ones. On the scale that we had fixed beforehand, from the highest peaks of ZnO and MgO, r²SCAN's with a whole hole were 1.0 eV off on average, or 30% of the peaks' spacing, which misses our bar of 15%. That matched different peaks of MgO, so after seeing the spectra we set the scale here on ZnO alone. On it the miss is 0.5 eV (15%) with a whole hole in either functional, which is no fresh test. Half a hole does as well on the oxides, but gives no separate first peak in the hydroxide. The heights weren't checked, and we found no measured spectrum of a film like these or of a defect.", "series": "O K edges: oxygen vacancies in amorphous In₂O₃", "cell": {"name": "cell 6, site 176", "atoms_with_no_defect": "In72 O108", "side_Å": 13.45, "film's_density_g/cm³": 6.77}, "charge": "+2", "metals_about_the_vacant_site_in_the_perfect_film": "In4", "atoms_within_4_Å_of_the_defect_or_described_below,_by_their_numbers_in_this_cell,_xyz_in_Å": "the vacant site: 0.00 0.00 0.00; O 125: -1.03 1.13 0.82; In 48: -0.49 -0.61 2.00; O 101: 0.70 0.51 -2.13; In 42: -0.22 2.07 -1.03; In 60: 2.10 -0.81 -1.23; In 23: -1.00 -0.86 -2.33; O 153: 0.51 -2.16 -1.66; O 97: 1.57 0.12 2.37; O 149: -2.04 0.86 -1.82; O 119: -0.28 -2.70 1.26; O 158: 1.19 2.91 0.26; O 98: -2.29 -2.10 -1.05; In 13: -3.18 0.95 -0.03; O 109: 3.30 0.47 -0.13; O 94: -2.90 -0.53 1.65; In 54: 2.67 1.82 1.37; O 113: 2.70 -2.24 0.53; In 67: -0.85 -3.59 -0.62; In 61: -1.97 2.12 2.66", "O": "atom 101", "is": "the most changed O within 4 Å", "neighbours_(and_how_many_O_each_metal_has)": "In at 2.11 Å (6 O), In at 2.13 Å (6 O), In at 2.20 Å (5 O), In at 2.35 Å (6 O)", "from_the_defect_Å": 2.3, "in_the_perfect_film": "In at 2.17 Å (5 O), In at 2.18 Å (6 O), In at 2.25 Å (6 O), In at 2.31 Å (7 O)", "moved_from_there_Å": 0.35, "initial-state_shift_in_r²SCAN_eV": 0.38, "of_which_the_change_from_the_perfect_film_eV": 0.66, "absorption_in_the_perfect_film": {"cross-section_in_Mb_at_every_0.5_eV_from_528_eV": {"r²SCAN, whole hole": "0.00 0.00 0.00 0.00 0.02 0.06 0.13 0.25 0.45 0.75 1.10 1.23 0.93 0.62 0.56 0.59 0.59 0.54 0.50 0.56 0.67 0.74 0.80 0.78 0.68 0.52 0.41 0.34 0.32 0.33 0.32 0.31 0.31 0.31 0.32 0.31 0.32 0.36 0.39 0.41 0.37", "r²SCAN, half a hole": "0.00 0.00 0.01 0.02 0.06 0.11 0.19 0.30 0.46 0.73 1.09 1.26 1.07 0.80 0.71 0.73 0.68 0.60 0.61 0.72 0.80 0.87 0.95 0.98 0.86 0.68 0.54 0.47 0.45 0.42 0.38 0.35 0.35 0.37 0.35 0.34 0.37 0.42 0.45 0.43 0.41", "LAK, whole hole": "0.00 0.00 0.00 0.01 0.02 0.06 0.14 0.26 0.45 0.72 1.06 1.21 0.95 0.66 0.58 0.59 0.57 0.51 0.47 0.51 0.61 0.69 0.75 0.73 0.64 0.53 0.42 0.35 0.32 0.33 0.33 0.31 0.30 0.30 0.32 0.31 0.32 0.36 0.39 0.39 0.36"}, "peaks_in_eV_(and_Mb)": {"r²SCAN, whole hole": "533.4 (1.24), 535.8 (0.60), 539.2 (0.81), 547.3 (0.41)", "r²SCAN, half a hole": "533.4 (1.26), 539.4 (0.98), 547.0 (0.45)", "LAK, whole hole": "533.4 (1.21), 539.1 (0.76), 547.3 (0.39)"}, "edge_eV": {"r²SCAN, whole hole": 531.5, "r²SCAN, half a hole": 531.3, "LAK, whole hole": 531.47}, "mean_energy_eV": {"r²SCAN, whole hole": 538.23, "r²SCAN, half a hole": 538.3, "LAK, whole hole": 538.21}}, "absorption_with_the_defect": {"cross-section_in_Mb_at_every_0.5_eV_from_528_eV": {"r²SCAN, whole hole": "0.00 0.00 0.00 0.00 0.01 0.03 0.10 0.24 0.45 0.72 0.98 1.14 1.07 0.78 0.60 0.54 0.52 0.52 0.55 0.58 0.62 0.60 0.57 0.62 0.69 0.65 0.53 0.44 0.40 0.39 0.41 0.44 0.42 0.36 0.32 0.31 0.32 0.32 0.35 0.40 0.43", "r²SCAN, half a hole": "0.00 0.00 0.00 0.01 0.03 0.08 0.17 0.29 0.46 0.68 0.97 1.24 1.16 0.92 0.76 0.68 0.64 0.62 0.63 0.71 0.73 0.68 0.69 0.81 0.85 0.77 0.64 0.54 0.50 0.51 0.54 0.52 0.46 0.40 0.38 0.37 0.36 0.37 0.42 0.46 0.45", "LAK, whole hole": "0.00 0.00 0.00 0.00 0.01 0.04 0.13 0.29 0.48 0.72 0.93 1.07 1.03 0.78 0.60 0.54 0.52 0.51 0.53 0.55 0.58 0.56 0.53 0.57 0.64 0.61 0.52 0.44 0.40 0.39 0.41 0.44 0.41 0.35 0.32 0.31 0.32 0.31 0.35 0.40 0.42"}, "peaks_in_eV_(and_Mb)": {"r²SCAN, whole hole": "533.6 (1.16), 538.0 (0.62), 540.1 (0.69), 543.5 (0.44)", "r²SCAN, half a hole": "533.6 (1.26), 537.8 (0.73), 539.9 (0.85), 543.1 (0.54)", "LAK, whole hole": "533.7 (1.09), 538.0 (0.58), 540.1 (0.64), 543.5 (0.45)"}, "edge_eV": {"r²SCAN, whole hole": 531.51, "r²SCAN, half a hole": 531.36, "LAK, whole hole": 531.39}, "mean_energy_eV": {"r²SCAN, whole hole": 538.42, "r²SCAN, half a hole": 538.53, "LAK, whole hole": 538.4}}, "change_from_the_perfect_film_eV": {"edge": {"r²SCAN, whole hole": 0.02, "r²SCAN, half a hole": 0.07, "LAK, whole hole": -0.08}, "mean energy": {"r²SCAN, whole hole": 0.19, "r²SCAN, half a hole": 0.22, "LAK, whole hole": 0.18}}, "run_times": ["r²SCAN ground state, with core levels and field gradients, in VASP, 2 runs (179 to 180 atoms): 550 to 749 s each on 16 vCPUs (AMD EPYC).", "r²SCAN single point with a core hole, and its absorption at that density, in VASP, 2 runs (179 to 180 atoms): 2,415 to 2,595 s each on 16 vCPUs (AMD EPYC, Intel Xeon).", "r²SCAN single point with half a core hole, and its absorption at that density, in VASP, 2 runs (179 to 180 atoms): 2,094 to 2,647 s each on 16 vCPUs (AMD EPYC, Intel Xeon).", "LAK single point with a core hole, and its absorption at that density, in VASP, 2 runs (179 to 180 atoms): 2,735 to 3,049 s each on 16 vCPUs (AMD EPYC, Intel Xeon).", "LAK ground state, with core levels and field gradients, in VASP, 2 runs (179 to 180 atoms): 912 to 957 s each on 16 vCPUs (AMD EPYC, Intel Xeon)."]}